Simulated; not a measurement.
{"formula": "ZrMoSi", "space_group": "Pnma", "property": "surface energy and work function", "of": {"face": "(1 0 1)", "termination": "ZrSi, with Zr at 0.47 Å beneath it as cut"}, "method": {"name": "r²SCAN on a slab", "program": "dft", "known_error": "In our r²SCAN tests, work functions were 0.2 eV too low on average and up to 0.7 (37 faces of 16 crystals), and five elements' mean surface energies within 21% of measurement; compounds' are untested."}, "notes": ["The surface stress is rough: in our test on one face of a metal, it went from 0.8 to 1.9 N/m with the mesh and the thickness.", "The cut breaks 15.8 Zr–Mo (3.01 to 3.44 Å), 15.8 Zr–Si (2.75 to 2.92 Å), 10.5 Zr–Zr (3.33 Å) and 5.3 Mo–Si (2.63 Å) bonds per nm², for the two new faces together.", "The slab is bare and stoichiometric. A learned potential (PET-OMat) chose its cut and starting positions, from which r²SCAN relaxed it. A reconstruction may have been missed, and no other thickness was tried."], "values": {"surface_energy_J_per_m2": 2.35, "work_function_eV": 3.66, "tensile_surface_stress_averaged_over_directions_N_per_m": 1.1, "outer_atoms_move_out_from_slab_middle_A": {"Zr": -0.15, "Si": -0.01}}, "structure": {"cell": {"a": 6.979, "b": 3.527, "c": 8.219}, "sites": [["Zr", "4c", 0.0432, 0.25, 0.1679], ["Mo", "4c", 0.131, 0.25, 0.561], ["Si", "4c", 0.257, 0.25, 0.8631]], "relaxed_in": "r²SCAN", "starting_structure": "a calculated one from the Materials Project", "slab": {"atoms": 24, "thickness_A": 10.6, "surface_cell": {"a": 3.53, "b": 10.78, "gamma": 90.0}}}, "ground_state": {"method": "r²SCAN", "program": "dft", "energy_above_hull_meV_per_atom": 0, "magnetic_order": "none"}, "run_times": {"this_property": ["The learned potential PET-OMat, first guess at the structure, which DFT may not use (12 atoms): 9 s on 4 vCPUs (Intel Xeon).", "The learned potential PET-OMat, screening and relaxations of candidate slabs, 4 runs (at most 112 atoms): from 25 s (1 face) to 2.9 min (14 faces) on 16 vCPUs, summing to 4.4 min.", "r²SCAN relaxation in a fixed cell, 3 runs (24 atoms, cell with vacuum): from 28 s (44 k-points, 5 steps) to 57 s (66 k-points, 5 steps) on 16 vCPUs (AMD EPYC), summing to 2.1 min.", "r²SCAN single point, 4 runs: from 15 s (12 atoms, 1,120 k-points) to 53 s (24 atoms, 128 k-points, cell with vacuum) on 16 vCPUs (AMD EPYC), summing to 2.4 min.", "r²SCAN single point, 2 runs (12 atoms): 58 s (1,024 k-points) and 3.4 min (1,248 k-points) on 4 vCPUs (Intel Xeon).", "Together these used 2.7 vCPU-hours.", "These runs were for 3 cuts of its faces together."]}}